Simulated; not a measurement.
{"formula": "RuAl", "space_group": "Pm-3m", "property": "relaxed structure and ground state", "method": {"name": "r²SCANh", "program": "dft", "in_general": "The crystal is relaxed with density functional theory in a plane-wave PAW code, using r²SCANh, a hybrid of r²SCAN with a tenth of exact exchange, with spin. DFT starts from a learned potential's guess (PET-MAD or PET-OMat) where that lies near the starting structure, and from the starting structure too where the guess goes far. A few collinear magnetic orders are tried wherever a moment survives, and the relaxation keeps the starting symmetry unless such an order lowers it. All this is at 0 K, for perfectly ordered crystals, without zero-point energy, spin–orbit coupling, a Hubbard U or long-range dispersion forces. Here r²SCAN relaxes each crystal first and searches its magnetic orders. r²SCANh then relaxes it again on a coarser k-mesh, and its energy is corrected to the usual mesh by the change that r²SCAN shows between the two. That leaves an error of about 2 meV per atom in an insulator, and up to 20 in a metal. Where both functionals give a crystal no moments and a gap of over 0.15 eV, and r²SCAN shows that the coarser mesh displaces its structure, that is corrected in the same way."}, "notes": ["r²SCANh began from r²SCAN's result, and ran on a coarser k-mesh. Its energy is corrected to the usual mesh by the change that r²SCAN shows between the two, which in a metal leaves it uncertain by 5 to 20 meV per atom."], "structure": {"cell": {"a": 2.972}, "sites": [["Ru", "1a", 0, 0, 0], ["Al", "1b", 0.5, 0.5, 0.5]], "relaxed_in": "r²SCANh", "starting_structure": "a measured one from the Crystallography Open Database", "before_relaxation": {"space_group": "Pm-3m", "cell": {"a": 2.992}, "sites": [["Ru", "1a", 0, 0, 0], ["Al", "1b", 0.5, 0.5, 0.5]]}}, "values": {"volume_Å3_per_atom": 13.13, "density_g_per_cm3": 8.1, "formation_energy_eV_per_atom": -0.794, "band_gap_eV": 0.0, "magnetic_order": "none"}, "measured": ["Measured at an unlisted temperature: a = 2.992 Å (Acta Metallurgica 41, 863, 1993; COD 1527371). The relaxed volume is 2.0% smaller."], "notes_on_the_results": {"notes": ["Relaxed RuAl: space group Pm-3m, 2 atoms in the primitive cell, 13.13 Å³ per atom, 8.10 g/cm³", "Neighbours: Ru has 8 Al at 2.57 Å and 6 Ru at 2.97 Å. Al has 8 Ru at 2.57 Å and 6 Al at 2.97 Å.", "Formation energy: −0.794 eV per atom, from hcp Ru (space group P6_3/mmc) and fcc Al (space group Fm-3m).", "Magnetism: no moments. No lower state with moments came from a search in r²SCAN, or from a start with high spins in r²SCANh.", "r²SCAN had relaxed the crystal to 13.26 Å³ per atom.", "Band gap (r²SCANh): none, so it is a metal."]}, "run_times": {"this_calculation": ["r²SCAN single point, 14 runs: from 1 s (2 atoms, 2,048 k-points, light settings) to 13 s (2 atoms, 8,788 k-points, spin-polarised) on 4 vCPUs, summing to 77 s.", "r²SCAN relaxation, 2 runs (2 atoms): 6 s (3,456 k-points, 4 steps) and 16 s (8,788 k-points, 3 steps) on 4 vCPUs.", "r²SCANh single point, 3 runs (2 atoms, 13×13×13 k-mesh): from 19 s to 65 s (spin-polarised) on 16 vCPUs (AMD EPYC), summing to 2.2 min.", "r²SCANh relaxation, 2 runs (2 atoms, 13×13×13 k-mesh, 4 steps): 63 s and 2.1 min (spin-polarised) on 16 vCPUs (AMD EPYC).", "Together these used 93 vCPU-minutes."]}}